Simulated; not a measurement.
{"material": "amorphous SiO₂/largely crystalline HfO₂ with an oxide layer of 75% Ca and 25% Nb", "family": "dipole layers between amorphous silica and largely crystalline hafnia", "design": {"dopant": "Nb", "codopant": "Ca", "share": 75}, "added_cations_1e14_per_cm2": {"Ca": 5.44, "Nb": 1.81}, "method": "Learned potentials made this structure. NEP89 quenched the two films, and PET-MAD relaxed them, and then, with every mass set to 25 u, melted the middle of the stack at 5000 K, held it at 3200 K for 4.5 ps, cooled it to 1400 K in 9 ps and then to 100 K, and relaxed it. r²SCAN at 500 eV (PAW, Γ point, dipole correction) then relaxed it for up to 12 steps, towards 0.12 eV/Å. Atoms tagged 0 stayed where the potentials put them, and those tagged 2 moved as one body. The undoped stacks' and crystalline oxides' values were calculated beforehand in the DFT code, with the same PAW files. A threshold shift is the vacuum step of a blank, which is the same stack with a layer of HfO₂, less this stack's.", "check_against_measurements": "This method missed its check: for six elements, differences between mean shifts were 0.32 V off, where 0.25 was allowed and predicting no change gives 0.44. That supports a large change's direction, and not its size. The other quantities are unchecked. No measured shift was compared for Ca. No measured shift was compared for Nb.", "limits": "There is no silicon channel, gate metal or fixed charge, and the layer was put at the interface by hand. The potentials have no explicit long-range electrostatics. PET-MAD's energies favour large dipoles more than r²SCAN's do, so it probably exaggerates differences between layers. The slab's free faces can set its gap. The melt's height is fixed by an assumed volume for each oxide, which the added thickness mostly repeats.", "note": "This is one small glass. Its step scatters from glass to glass by 0.6 to 1.2 V, depending on the layer, so only the mean of many is a prediction. A state's shares are as the DFT code divides it among the atoms, and another division would give other shares.", "zero_of_the_shifts": "The blank only adds HfO₂ to HfO₂, which should shift nothing, yet its vacuum step lies 0.26 ± 0.05 V from that of the stack with no layer, for an unknown cause. So the zero of these shifts is unsure by about that much, and those from the blank were mostly more negative than the measured ones.", "threshold_shift_of_all_cells_V": {"mean": -0.777, "standard_error": 0.077, "cells": 128, "mean_from_the_stack_with_no_layer": -0.513}, "r2SCAN": {"vacuum_step_hafnia_less_silica_eV": -0.41, "slab_gap_eV": 3.764, "highest_filled_state_shares": {"Si": 0.0, "O": 0.95, "Hf": 0.05, "Nb": 0.0, "Ca": 0.0}, "lowest_empty_state_shares": {"Si": 0.01, "O": 0.35, "Hf": 0.06, "Nb": 0.58, "Ca": 0.01}, "threshold_shift_V": -0.986, "largest_force_left_eV_per_angstrom": 0.092, "dopants": {"Ca": {"effective_coordination_number": 4.88, "oxygen_bond_angstrom": 2.342, "share_of_its_oxygens_on_Si": 0.4, "share_of_its_oxygens_on_Hf": 0.64}, "Nb": {"effective_coordination_number": 4.57, "oxygen_bond_angstrom": 1.913, "share_of_its_oxygens_on_Si": 0.11, "share_of_its_oxygens_on_Hf": 0.78}}, "Si_O_Si_bridges": 45, "oxygens_on_one_Si": 6, "O_O_bonds": 0}, "structure_from_the_learned_potentials": {"cell_angstrom": [10.5, 10.5, 29.0], "elements": "Si O O Si O O O O O O O O O O Si O O O O Si O Si O Si O O O Si O O Si O Si Si O O O O O Si O O Si Si Si Si Si O O O O O O Si Si O O O Si Si Si Si O O O O O O Si Si O O O O Hf O O Hf Hf O O Hf O O O O O Hf Hf O O Hf Hf O O Hf O O O O O Hf O O O Hf Hf Hf O O Hf O O O Hf O O O O O O O O Hf O Hf Hf Hf Hf O O O O O O O O Hf Hf Hf Hf O O O O Nb O O O O O O Ca Ca Ca O O O Ca O Ca Ca Nb", "tags": "1001111100110100100000001010110110011001000101000001100100111100111110012212212222211111122211212111212122211212122211221122112121112212122211111111111111111111111", "positions_angstrom": [[5.406, 5.07, 9.938], [6.033, 1.217, 6.361], [3.886, 8.082, 8.677], [2.953, 3.344, 11.047], [2.105, 0.768, 12.729], [0.641, 6.478, 11.945], [9.36, 0.464, 10.28], [6.696, 4.194, 10.47], [4.447, 2.524, 8.088], [1.002, 2.716, 5.324], [4.96, 5.884, 13.252], [8.231, 2.308, 11.757], [8.086, 0.843, 8.047], [1.496, 7.871, 9.865], [3.244, 1.565, 8.617], [6.092, 9.52, 7.893], [1.504, 4.003, 11.285], [9.304, 9.105, 8.096], [6.905, 5.936, 6.09], [1.547, 9.244, 5.928], [5.449, 5.414, 8.34], [9.769, 4.477, 8.557], [0.288, 3.91, 7.457], [2.596, 6.413, 6.051], [7.329, 10.405, 12.104], [10.462, 9.365, 5.649], [7.849, 8.935, 9.99], [6.982, 0.121, 7.063], [7.119, 3.991, 15.006], [4.002, 4.373, 10.345], [2.14, 1.703, 5.939], [9.109, 4.712, 11.579], [4.788, 7.053, 12.118], [4.805, 9.402, 8.864], [7.857, 9.764, 5.995], [8.884, 3.33, 9.321], [3.195, 7.399, 11.919], [8.753, 5.523, 7.867], [1.642, 5.239, 5.453], [3.583, 1.342, 13.112], [5.622, 3.816, 6.188], [9.032, 7.354, 6.032], [8.516, 5.862, 6.303], [8.692, 0.711, 11.735], [4.952, 2.414, 6.537], [0.878, 10.281, 13.181], [9.152, 8.893, 6.461], [4.192, 6.049, 6.032], [2.104, 0.169, 5.387], [2.278, 7.878, 5.346], [9.487, 4.816, 5.442], [2.804, 2.035, 10.08], [0.996, 8.995, 12.155], [5.515, 5.344, 6.704], [2.284, 7.912, 8.428], [5.271, 9.633, 10.372], [2.138, 6.531, 7.606], [2.01, 1.713, 7.575], [8.526, 10.111, 9.164], [1.652, 7.672, 11.506], [0.261, 4.852, 11.961], [8.202, 3.632, 10.762], [3.814, 0.082, 8.455], [1.738, 9.137, 7.532], [0.01, 5.4, 9.612], [9.887, 0.534, 12.847], [5.444, 6.489, 10.745], [4.794, 0.436, 12.499], [5.809, 9.852, 11.874], [0.465, 4.179, 5.867], [3.65, 2.209, 5.59], [5.603, 8.388, 12.597], [7.248, 10.174, 23.609], [2.0, 3.162, 23.627], [7.459, 8.45, 19.498], [2.0, 10.167, 23.614], [4.443, 6.66, 23.676], [2.302, 8.429, 19.525], [5.872, 3.163, 22.135], [9.687, 3.166, 23.673], [7.247, 3.17, 23.603], [0.627, 10.168, 22.143], [9.689, 6.67, 23.666], [6.221, 8.215, 17.926], [0.808, 5.142, 18.029], [8.808, 8.719, 17.797], [3.224, 3.11, 19.307], [8.15, 4.959, 16.469], [7.277, 5.017, 19.543], [1.999, 6.67, 23.625], [4.443, 3.157, 23.67], [0.629, 3.169, 22.152], [2.193, 5.006, 19.541], [8.606, 6.719, 19.534], [10.012, 4.917, 21.857], [5.826, 1.377, 15.726], [2.036, 8.415, 21.663], [0.82, 10.172, 20.061], [6.168, 10.17, 19.998], [7.483, 1.004, 14.903], [7.284, 8.417, 21.658], [10.15, 6.907, 18.255], [10.01, 8.419, 21.851], [0.869, 6.722, 20.011], [2.039, 4.92, 21.67], [8.542, 8.418, 23.24], [3.292, 1.41, 23.248], [7.311, 1.35, 19.464], [3.548, 1.317, 17.562], [7.286, 4.925, 21.654], [2.27, 1.311, 19.537], [4.442, 10.16, 23.673], [6.047, 6.657, 19.978], [9.689, 10.168, 23.666], [8.539, 1.418, 23.237], [7.282, 1.418, 21.651], [4.488, 6.403, 16.019], [3.396, 6.686, 19.756], [10.011, 1.421, 21.853], [4.756, 1.411, 21.852], [3.322, 10.169, 19.771], [1.814, 3.287, 16.572], [4.761, 4.914, 21.86], [3.291, 8.41, 23.249], [6.473, 3.178, 19.978], [4.744, 6.754, 18.134], [8.539, 4.917, 23.24], [10.032, 10.244, 18.512], [5.873, 10.163, 22.14], [0.773, 3.176, 19.918], [6.351, 1.37, 17.707], [3.55, 5.029, 17.927], [2.035, 1.422, 21.663], [4.759, 8.411, 21.858], [9.651, 3.561, 16.107], [7.249, 6.669, 23.619], [9.036, 1.617, 18.386], [0.63, 6.668, 22.148], [5.878, 6.664, 22.146], [3.294, 4.911, 23.253], [10.44, 3.077, 17.958], [8.611, 10.146, 19.893], [9.594, 6.336, 16.389], [6.461, 5.315, 17.689], [5.28, 10.01, 15.916], [3.502, 3.196, 17.239], [0.832, 8.55, 18.065], [3.488, 8.333, 17.817], [1.016, 9.924, 14.712], [4.789, 3.586, 15.897], [0.194, 4.35, 13.495], [3.855, 1.383, 14.689], [7.178, 8.772, 15.913], [4.912, 10.078, 18.184], [0.827, 5.036, 15.467], [3.63, 2.83, 12.433], [8.768, 4.309, 18.397], [0.958, 1.181, 17.956], [9.363, 7.267, 9.77], [7.04, 6.498, 15.307], [2.816, 10.153, 15.97], [8.89, 2.639, 14.184], [5.577, 5.376, 14.992]]}, "structure_after_r2SCAN": {"cell_angstrom": [10.5, 10.5, 29.0], "elements": "Si O O Si O O O O O O O O O O Si O O O O Si O Si O Si O O O Si O O Si O Si Si O O O O O Si O O Si Si Si Si Si O O O O O O Si Si O O O Si Si Si Si O O O O O O Si Si O O O O Hf O O Hf Hf O O Hf O O O O O Hf Hf O O Hf Hf O O Hf O O O O O Hf O O O Hf Hf Hf O O Hf O O O Hf O O O O O O O O Hf O Hf Hf Hf Hf O O O O O O O O Hf Hf Hf Hf O O O O Nb O O O O O O Ca Ca Ca O O O Ca O Ca Ca Nb", "tags": "1001111100110100100000001010110110011001000101000001100100111100111110012212212222211111122211212111212122211212122211221122112121112212122211111111111111111111111", "positions_angstrom": [[5.338, 5.122, 9.939], [6.033, 1.217, 6.361], [3.886, 8.082, 8.677], [2.888, 3.415, 10.991], [2.045, 0.902, 12.687], [0.576, 6.586, 11.872], [9.316, 0.532, 10.293], [6.619, 4.235, 10.47], [4.447, 2.524, 8.088], [1.002, 2.716, 5.324], [4.818, 6.007, 13.243], [8.191, 2.405, 11.752], [8.086, 0.843, 8.047], [1.463, 7.92, 9.83], [3.244, 1.565, 8.617], [6.092, 9.52, 7.893], [1.441, 4.047, 11.305], [9.304, 9.105, 8.096], [6.905, 5.936, 6.09], [1.547, 9.244, 5.928], [5.449, 5.414, 8.34], [9.769, 4.477, 8.557], [0.288, 3.91, 7.457], [2.596, 6.413, 6.051], [7.268, 10.507, 12.095], [10.462, 9.365, 5.649], [7.87, 8.964, 10.01], [6.982, 0.121, 7.063], [6.957, 4.3, 15.05], [3.899, 4.467, 10.267], [2.14, 1.703, 5.939], [9.026, 4.83, 11.526], [4.724, 7.15, 12.097], [4.805, 9.402, 8.864], [7.857, 9.764, 5.995], [8.843, 3.364, 9.319], [3.143, 7.528, 11.878], [8.753, 5.523, 7.867], [1.642, 5.239, 5.453], [3.526, 1.474, 13.063], [5.622, 3.816, 6.188], [9.032, 7.354, 6.032], [8.516, 5.862, 6.303], [8.646, 0.804, 11.747], [4.952, 2.414, 6.537], [0.842, 10.386, 13.133], [9.152, 8.893, 6.461], [4.192, 6.049, 6.032], [2.104, 0.169, 5.387], [2.278, 7.878, 5.346], [9.487, 4.816, 5.442], [2.755, 2.086, 10.047], [0.948, 9.114, 12.082], [5.515, 5.344, 6.704], [2.284, 7.912, 8.428], [5.269, 9.682, 10.362], [2.138, 6.531, 7.606], [2.01, 1.713, 7.575], [8.551, 10.131, 9.169], [1.602, 7.781, 11.468], [0.199, 4.956, 11.906], [8.14, 3.708, 10.741], [3.814, 0.082, 8.455], [1.738, 9.137, 7.532], [0.009, 5.399, 9.617], [9.846, 0.617, 12.838], [5.382, 6.546, 10.738], [4.708, 0.499, 12.484], [5.754, 9.937, 11.877], [0.465, 4.179, 5.867], [3.65, 2.209, 5.59], [5.558, 8.469, 12.586], [7.047, 10.642, 23.567], [1.799, 3.631, 23.584], [7.26, 8.9, 19.464], [1.799, 10.635, 23.572], [4.242, 7.128, 23.633], [2.098, 8.873, 19.486], [5.671, 3.631, 22.093], [9.486, 3.634, 23.63], [7.046, 3.638, 23.56], [0.426, 10.636, 22.1], [9.488, 7.138, 23.624], [6.023, 8.643, 17.899], [0.626, 5.594, 17.977], [8.606, 9.162, 17.76], [3.038, 3.536, 19.292], [7.984, 5.368, 16.441], [7.077, 5.473, 19.5], [1.799, 7.138, 23.583], [4.242, 3.626, 23.628], [0.428, 3.637, 22.109], [2.0, 5.449, 19.496], [8.405, 7.175, 19.487], [9.812, 5.385, 21.815], [5.71, 1.757, 15.687], [1.835, 8.883, 21.62], [0.616, 10.64, 20.014], [5.971, 10.632, 19.958], [7.382, 1.344, 14.896], [7.083, 8.885, 21.615], [9.953, 7.359, 18.213], [9.81, 8.887, 21.809], [0.667, 7.18, 19.958], [1.838, 5.388, 21.627], [8.341, 8.886, 23.197], [3.091, 1.878, 23.206], [7.106, 1.81, 19.439], [3.304, 1.712, 17.542], [7.085, 5.393, 21.611], [2.068, 1.737, 19.497], [4.242, 10.628, 23.631], [5.844, 7.102, 19.931], [9.488, 10.636, 23.623], [8.338, 1.886, 23.194], [7.082, 1.886, 21.609], [4.319, 6.809, 15.972], [3.197, 7.14, 19.712], [9.81, 1.889, 21.81], [4.555, 1.879, 21.809], [3.125, 10.602, 19.746], [1.662, 3.728, 16.557], [4.56, 5.382, 21.818], [3.091, 8.878, 23.206], [6.277, 3.64, 19.936], [4.542, 7.189, 18.096], [8.338, 5.385, 23.198], [9.821, 10.705, 18.476], [5.672, 10.632, 22.098], [0.583, 3.655, 19.879], [6.143, 1.827, 17.674], [3.374, 5.448, 17.909], [1.835, 1.89, 21.621], [4.559, 8.879, 21.815], [9.495, 3.991, 16.077], [7.048, 7.137, 23.576], [8.825, 2.091, 18.383], [0.429, 7.136, 22.106], [5.677, 7.132, 22.103], [3.094, 5.379, 23.211], [10.251, 3.526, 17.945], [8.412, 10.595, 19.855], [9.413, 6.766, 16.34], [6.264, 5.739, 17.636], [5.175, 10.398, 15.926], [3.333, 3.594, 17.241], [0.63, 9.006, 18.029], [3.293, 8.774, 17.761], [1.012, 9.978, 14.642], [4.609, 3.943, 15.865], [0.083, 4.548, 13.464], [3.779, 1.644, 14.625], [7.034, 9.113, 15.909], [4.723, 10.524, 18.175], [0.647, 5.445, 15.422], [3.643, 2.925, 12.334], [8.591, 4.77, 18.373], [0.732, 1.644, 17.92], [9.316, 7.254, 9.867], [6.882, 6.827, 15.249], [2.74, 10.404, 15.942], [8.741, 2.996, 14.19], [5.404, 5.692, 15.036]]}, "run_times": ["melt and quench of 2 cells with the learned potential PET-MAD, 64 runs (163 atoms): 3,437 to 7,328 s each on 4 vCPUs (AMD EPYC).", "r²SCAN relaxation, 128 runs (163 atoms): 124 to 927 s each on 16 vCPUs (AMD EPYC, Intel Xeon).", "HSE06 single point, 4 runs (163 atoms): 582 to 1,084 s each on 16 vCPUs (AMD EPYC, Intel Xeon)."]}